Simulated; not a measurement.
{"formula": "K3GdBr6", "space_group": "C2", "property": "phonon spectrum", "method": {"name": "harmonic phonons by finite displacements in r²SCAN+rVV10", "program": "Our DFT code for the forces and phonopy 4.13 for the interpolation, with our own scripts for the force constants and sums", "known_error": "In our tests of r²SCAN, 11 of 136 crystals with a measured structure had an imaginary mode, and in 7 crystals whose lowest mode was at 20i to 73i cm⁻¹, VASP's lay within 9 cm⁻¹ of it."}, "notes": ["The force constants are from frozen waves at 6 distinct wavevectors, on a superlattice that is at least 15 Å across.", "The LO–TO splitting is from Born charges and ε∞ found by perturbation theory in our DFT code with PBEsol, on the crystal as relaxed in PBEsol, so the longitudinal modes and the highest frequency are less sure than the rest.", "The optical frequencies at Γ are without the shift of the longitudinal modes.", "The zone's boundary is listed only where a wave doubles the cell.", "The dispersion's lines are in the reciprocal axes of the conventional cell, and run from Γ up to the wave that doubles the primitive cell. A point with * is interpolated, which is least sure for the lowest branches, and can make a real mode imaginary. At ζ = 0 the longitudinal modes have their shift for that direction.", "A negative frequency is an imaginary one.", "Wavevectors q are in the reciprocal axes of the conventional cell. After ≡ comes the shortest equivalent one.", "The remaining notes are on the crystal's structure and ground state.", "The gap of a halide in r²SCAN+rVV10 is typically 25 to 35% too narrow, by our tests.", "r²SCAN+rVV10 can choose the wrong magnetic order, or give one to a crystal that really has none."], "caution": "The crystal's structure or ground state is in some doubt; see the notes after the results.", "structure": {"cell": {"a": 8.008, "b": 13.444, "c": 7.681, "beta": 110.86}, "sites": [["K", "2a", 0, 0, 0], ["K", "2a", 0, 0.324, 0], ["K", "2b", 0, 0.8437, 0.5], ["Gd", "2a", 0, 0.6581, 0], ["Br", "4c", 0.2075, 0.6615, 0.7689], ["Br", "4c", 0.2223, 0.8084, 0.2252], ["Br", "4c", 0.2287, 0.5103, 0.2281]], "relaxed_in": "r²SCAN+rVV10", "starting_structure": "a calculated one, made by putting other elements into a structure from the Materials Project or the Crystallography Open Database and relaxing it with the learned potential PET-OMat"}, "values": {"has_imaginary_modes": null, "highest_frequency_cm-1": 186, "optical_frequencies_at_gamma_cm-1": [28, 54, 56, 58, 66, 67, 71, 75, 77, 81, 84, 91, 97, 116, 116, 123, 126, 127, 132, 133, 136, 144, 146, 153, 155, 157, 164], "highest_longitudinal_frequency_at_gamma_cm-1": 186, "frequencies_at_zone_boundary_cm-1": {"q = (1/2, 1/2, 1/2)": [-2, 28, 32, 38, 43, 47, 52, 54, 70, 71, 71, 73, 82, 88, 97, 106, 110, 113, 123, 128, 130, 132, 138, 140, 141, 144, 158, 163, 166, 174], "q = (1, 0, 1/2) ≡ (0, 1, 1/2)": [14, 30, 33, 42, 43, 46, 52, 55, 65, 69, 69, 78, 84, 89, 92, 111, 112, 117, 120, 127, 133, 134, 136, 137, 140, 144, 161, 162, 165, 168], "q = (1/2, 1/2, 0)": [16, 29, 33, 43, 44, 47, 52, 62, 68, 69, 74, 78, 79, 81, 88, 111, 113, 114, 122, 127, 130, 133, 136, 137, 140, 148, 156, 163, 165, 177], "q = (1, 0, 0) ≡ (0, 1, 0)": [16, 29, 34, 41, 42, 46, 53, 59, 69, 70, 73, 79, 80, 80, 93, 104, 110, 117, 122, 128, 129, 132, 136, 137, 143, 146, 157, 168, 169, 178], "q = (0, 0, 1/2)": [20, 23, 27, 32, 53, 55, 58, 63, 66, 69, 71, 74, 79, 84, 85, 106, 113, 114, 126, 127, 130, 132, 136, 137, 143, 146, 155, 159, 160, 184]}, "dispersion_cm-1": {"(ζ, 0, 0)": {"ζ = 0": [0, 0, 0, 29, 54, 56, 58, 66, 67, 71, 75, 77, 81, 84, 91, 97, 116, 116, 123, 126, 127, 132, 133, 144, 145, 148, 153, 155, 164, 186], "ζ = 1/2*": [26, 29, 37, 37, 40, 46, 55, 61, 63, 69, 75, 78, 80, 84, 89, 109, 114, 115, 122, 127, 128, 132, 136, 138, 141, 145, 158, 163, 164, 178], "ζ = 1": [16, 29, 34, 41, 42, 46, 53, 59, 69, 70, 73, 79, 80, 80, 93, 104, 110, 117, 122, 128, 129, 132, 136, 137, 143, 146, 157, 168, 169, 178]}, "(0, ζ, 0)": {"ζ = 0": [0, 0, 0, 28, 54, 56, 58, 67, 67, 71, 75, 77, 81, 84, 92, 97, 115, 116, 123, 126, 127, 133, 136, 144, 146, 147, 154, 157, 164, 186], "ζ = 1/2*": [11, 20, 32, 32, 39, 53, 59, 63, 68, 70, 72, 77, 79, 85, 92, 101, 113, 118, 122, 127, 128, 133, 137, 138, 144, 147, 160, 161, 164, 182], "ζ = 1": [16, 29, 34, 41, 42, 46, 53, 59, 69, 70, 73, 79, 80, 80, 93, 104, 110, 117, 122, 128, 129, 132, 136, 137, 143, 146, 157, 168, 169, 178]}, "(0, 0, ζ)": {"ζ = 0": [0, 0, 0, 28, 54, 56, 58, 66, 67, 71, 75, 78, 81, 84, 91, 97, 116, 118, 123, 126, 127, 132, 136, 139, 144, 150, 153, 155, 159, 183], "ζ = 1/4*": [15, 16, 19, 29, 53, 55, 58, 63, 69, 71, 73, 75, 81, 83, 89, 104, 111, 118, 125, 127, 128, 132, 136, 138, 144, 147, 155, 158, 159, 184], "ζ = 1/2": [20, 23, 27, 32, 53, 55, 58, 63, 66, 69, 71, 74, 79, 84, 85, 106, 113, 114, 126, 127, 130, 132, 136, 137, 143, 146, 155, 159, 160, 184]}}, "density_of_states": {"bin_width_cm-1": 10, "percent_of_modes": [0, 3, 4, 6, 6, 6, 8, 9, 7, 2, 3, 7, 9, 11, 7, 4, 6, 3, 1], "percent_imaginary": "<0.1"}, "mean_frequency_cm-1": null, "zero_point_energy_meV_per_atom": null, "vibrational_entropy_J_per_K_mol_atoms": null, "isochoric_heat_capacity_J_per_K_mol_atoms": null}, "ground_state": {"method": "r²SCAN+rVV10", "program": "our DFT code", "energy_above_hull_meV_per_atom": 60, "magnetic_order": "ferromagnetic", "kind_of_order_is_decided_in_this_method": false}, "notes_on_the_results": {"notes": ["It isn't settled whether any mode is imaginary. The lowest calculated mode is 2i cm⁻¹ at q = (1/2, 1/2, 1/2). That mode's stiffness is within the calculation's noise of zero. It has 64% of its kinetic energy on Br and 31% on K. K moves furthest.", "The sums over the modes don't count as values, since they need every mode to be real, which is in doubt. The sums over the zone give a mean frequency of 98 cm⁻¹, a zero-point energy of 18.1 meV per atom, and at 298 K an entropy of 47.8 and a heat capacity of 24.4 J/(K·mol of atoms).", "The forces are those of its calculated ferromagnetic order at 0 K.", "The remaining notes are on the crystal's structure and ground state.", "The magnetic order is undecided, since the lowest states are too close to rank with confidence. The spins lie 7.7 Å or more apart and hardly couple, so they would be paramagnetic at all but the lowest temperatures."]}, "run_times": {"this_property": ["Our DFT code, r²SCAN+rVV10 single point (10 atoms, 40 k-points, spin-polarised): 62 s on 4 vCPUs (Intel Xeon).", "Our DFT code, r²SCAN+rVV10 single point, 145 runs (spin-polarised): from 7 s (10 atoms, 40 k-points) to 2.0 min (20 atoms, 20 k-points) on 16 vCPUs, summing to 76 min.", "Our DFT code, PBEsol single point (10 atoms, 3×3×3 k-mesh, spin-polarised): 20 s on 4 vCPUs (Intel Xeon).", "Our DFT code, PBEsol relaxation (10 atoms, 3×3×3 k-mesh, spin-polarised, 6 steps): 45 s on 4 vCPUs (Intel Xeon).", "Our DFT code, PBEsol relaxation (10 atoms, 96 k-points, spin-polarised, 2 steps): 56 s on 16 vCPUs (Intel Xeon).", "Our DFT code, PBEsol single point with band energies, 2 runs (10 atoms, 96 k-points, spin-polarised): 24 s (bands at 47 k-points) and 30 s (bands at 82 k-points) on 16 vCPUs (Intel Xeon).", "Our DFT code, PBEsol DFPT permittivity and Born charges with their ground state (10 atoms, 32 k-points, further k-points of its own for the field's response, spin-polarised): 40 s on 16 vCPUs (Intel Xeon).", "phonopy, phonon spectrum and thermal properties from given force constants (10 atoms): 4 s on 4 vCPUs (AMD EPYC).", "phonopy, phonon density of states from given force constants (10 atoms): 2 s on 4 vCPUs (AMD EPYC).", "phonopy, phonon dispersion from given force constants (10 atoms): 2 s on 4 vCPUs (AMD EPYC).", "Together these used 21 vCPU-hours."]}}